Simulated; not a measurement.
{"formula": "Na5ClF4", "space_group": "C2/m", "property": "band gap", "method": {"name": "HSE06, without phonons or spin–orbit coupling, but for the values that name the coupling", "program": "dft"}, "values": {"band_gap_eV": 6.07, "gap_type": "direct", "valence_top_at": "Γ", "conduction_bottom_at": "Γ", "least_direct_gap_eV": 6.07, "band_gap_with_spin_orbit_eV": 6.07}, "structure": {"cell": {"a": 11.037, "b": 3.385, "c": 8.649, "beta": 117.2}, "sites": [["Na", "2a", 0, 0, 0], ["Na", "4i", 0.2101, 0, 0.8238], ["Na", "4i", 0.3997, 0, 0.6489], ["Cl", "2c", 0, 0, 0.5], ["F", "4i", 0.1863, 0, 0.2629], ["F", "4i", 0.3984, 0, 0.0912]], "relaxed_in": "r²SCAN", "starting_structure": "a calculated one from the Alexandria database"}, "ground_state": {"method": "r²SCAN", "program": "dft", "energy_above_hull_meV_per_atom": 58, "band_gap_eV": 5.26, "magnetic_order": "none"}, "notes_on_the_results": {"notes": ["Spin–orbit coupling doesn't change the gap in r²SCAN on this structure, and so is taken not to change HSE06's."], "on_the_method": {"known_error": "In our tests on 19 halides to which it gave over 6 eV, HSE06 was 2 eV narrower than the measured gap on average."}}, "run_times": {"this_property": ["HSE06 single point with band energies (10 atoms, 36 k-points, bands at 4 k-points): 14 s on 16 vCPUs (Intel Xeon).", "r²SCAN+SOC single point with band energies (10 atoms, 81 k-points, with a search for the band edges over many further k-points): 7 s on 16 vCPUs (Intel Xeon).", "Together these used 5.6 vCPU-minutes.", "Of these, the runs added for a study of the band edges with spin–orbit coupling (methods run: r²SCAN+SOC) used 1.9 vCPU-minutes.", "A calculation may also rest on runs that weren't added for it."]}}